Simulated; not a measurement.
{"formula": "MgF2", "space_group": "P4_2/mnm", "property": "relaxed structure and ground state", "method": {"name": "r²SCAN", "program": "ABINIT 10.8.3", "in_general": "The crystal is relaxed with density functional theory in ABINIT, a plane-wave PAW code, using r²SCAN, a meta-GGA functional, with spin. DFT starts from a learned potential's guess (PET-MAD or PET-OMat) where that lies near the starting structure, and from the starting structure too where the guess goes far. A few collinear magnetic orders are tried wherever a moment survives, and the relaxation keeps the starting symmetry unless such an order lowers it. All this is at 0 K, for perfectly ordered crystals, without zero-point energy, spin–orbit coupling, a Hubbard U or long-range dispersion forces. ABINIT's PAW files are the JTH set, which was made with PBE.", "caveats": ["With this program's PAW files, the formation energies of some oxides, nitrides and fluorides lay 0.04 to 0.07 eV per atom from another program's in tests."]}, "values": {"volume_Å3_per_atom": 10.9, "density_g_per_cm3": 3.16, "formation_energy_eV_per_atom": -3.83, "band_gap_eV": 8.03, "least_direct_gap_eV": 8.03, "magnetic_order": "none"}, "structure": {"cell": {"a": 4.629, "c": 3.053}, "sites": [["Mg", "2a", 0, 0, 0], ["F", "4f", 0.303, 0.303, 0]], "relaxed_in": "r²SCAN", "starting_structure": "a measured one from the Crystallography Open Database", "before_relaxation": {"space_group": "P4_2/mnm", "cell": {"a": 4.625, "c": 3.052}, "sites": [["Mg", "2a", 0, 0, 0], ["F", "4f", 0.303, 0.303, 0]]}}, "measured": ["Measured at an unlisted temperature: a = 4.625 Å and c = 3.052 Å (Baur, Acta Crystallographica, 1956; COD 9007434). The relaxed volume is 0.2% larger. In the measured cell, the relaxed fractional coordinates put every atom within 0.01 Å of its measured place."], "notes_on_the_results": {"notes": ["Relaxed MgF₂: space group P4_2/mnm, 6 atoms in the primitive cell, 10.90 Å³ per atom, 3.16 g/cm³", "Neighbours: Mg has 6 F (2 at 1.98 and 4 at 2.00 Å) [MgF₆ octahedron, angles 80 to 100°]. F has 3 Mg (1 at 1.98 and 2 at 2.00 Å). The shortest Mg–Mg distance is 3.05 Å.", "Formation energy: −3.830 eV per atom, from hcp Mg (space group P6_3/mmc) and F₂ molecules.", "Magnetism: no moments survive from a start with parallel spins.", "Band gap (r²SCAN): 8.03 eV, direct, at Γ."]}, "run_times": {"this_calculation": ["ABINIT, r²SCAN single point, 2 runs (6 atoms): 27 s (72 k-points, spin-polarised, light settings) and 41 s (300 k-points) on 16 vCPUs (Intel Xeon).", "The learned potential PET-OMat, finite-difference Hessian to precondition DFT's relaxation (6 atoms): 8 s on 4 vCPUs (Intel Xeon).", "ABINIT, r²SCAN relaxation (6 atoms, 72 k-points, 2 steps): 39 s on 16 vCPUs (Intel Xeon).", "ABINIT, r²SCAN single point with band energies (6 atoms, 128 k-points, bands at 111 k-points): 34 s on 16 vCPUs (Intel Xeon).", "Together these used 38 vCPU-minutes."]}}